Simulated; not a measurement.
{"formula": "Na2CdGe2Se6", "space_group": "Cc", "property": "relaxed structure and ground state", "method": {"name": "HSEsol", "program": "dft", "in_general": "The crystal is relaxed with density functional theory in a plane-wave PAW code, using HSEsol, a hybrid of PBEsol with a quarter of exact exchange at short range, with spin. DFT starts from a learned potential's guess (PET-MAD or PET-OMat) where that lies near the starting structure, and from the starting structure too where the guess goes far. A few collinear magnetic orders are tried wherever a moment survives, and the relaxation keeps the starting symmetry unless such an order lowers it. All this is at 0 K, for perfectly ordered crystals, without zero-point energy, spin–orbit coupling, a Hubbard U or long-range dispersion forces. Here r²SCAN relaxes each crystal first and searches its magnetic orders. HSEsol then relaxes it again on a coarser k-mesh, and its energy is corrected to the usual mesh by the change that r²SCAN shows between the two. In HSE06, where we tested it, that leaves an error of about 2 meV per atom in an insulator, and up to 20 in a metal. Where both functionals give a crystal no moments and a gap of over 0.15 eV, and r²SCAN shows that the coarser mesh displaces its structure, that is corrected in the same way.", "caveats": ["HSEsol keeps HSE06's screening length, which HSE06's authors chose partly by its agreement with 13 solids' measured band gaps, and this crystal may have been among them."]}, "structure": {"cell": {"a": 7.607, "b": 13.179, "c": 12.072, "beta": 98.75}, "sites": [["Na", "4a", 0, 0.0077, 0], ["Na", "4a", 0.1051, 0.297, 0.6335], ["Cd", "4a", 0.1653, 0.2497, 0.2902], ["Ge", "4a", 0.0419, 0.3612, 0.0115], ["Ge", "4a", 0.3595, 0.0224, 0.7624], ["Se", "4a", 0.0912, 0.0563, 0.2728], ["Se", "4a", 0.1219, 0.4319, 0.8449], ["Se", "4a", 0.3056, 0.3456, 0.1336], ["Se", "4a", 0.3463, 0.1881, 0.8178], ["Se", "4a", 0.3682, 0.2835, 0.4834], ["Se", "4a", 0.3882, 0.0046, 0.0704]], "relaxed_in": "HSEsol", "starting_structure": "a measured one from the Crystallography Open Database", "before_relaxation": {"space_group": "Cc", "cell": {"a": 7.589, "b": 13.182, "c": 12.069, "beta": 98.83}, "sites": [["Na", "4a", 0, 0.0066, 0], ["Na", "4a", 0.1046, 0.2986, 0.6273], ["Cd", "4a", 0.1699, 0.2499, 0.2908], ["Ge", "4a", 0.0473, 0.3611, 0.0121], ["Ge", "4a", 0.3636, 0.0231, 0.764], ["Se", "4a", 0.0953, 0.0565, 0.2735], ["Se", "4a", 0.1267, 0.4323, 0.845], ["Se", "4a", 0.3107, 0.345, 0.1345], ["Se", "4a", 0.35, 0.1882, 0.82], ["Se", "4a", 0.3757, 0.2842, 0.4832], ["Se", "4a", 0.3901, 0.0022, 0.0713]]}}, "values": {"volume_Å3_per_atom": 27.18, "density_g_per_cm3": 4.32, "formation_energy_eV_per_atom": -0.692, "band_gap_eV": 2.44, "least_direct_gap_eV": 2.44, "magnetic_order": "none"}, "measured": ["Measured at an unlisted temperature: a = 7.589 Å, b = 13.182 Å, c = 12.069 Å and β = 98.83° (Li et al., Dalton Transactions, 2017; COD 7041836). The relaxed volume is 0.3% larger. In the measured cell, the relaxed fractional coordinates put every atom within 0.09 Å of its measured place."], "notes_on_the_results": {"notes": ["Relaxed Na₂CdGe₂Se₆: space group Cc, 22 atoms in the primitive cell, 27.18 Å³ per atom, 4.32 g/cm³", "Neighbours: Na1 has 6 Se at 2.93 to 3.34 Å. Na2 has 5 Se at 2.90 to 3.12 Å. Cd has 4 Se (1 at 2.61 and 3 at 2.63 Å) [CdSe₄ tetrahedron, angles 97 to 121°]. Ge1 and Ge2 have 4 Se at 2.29 to 2.41 Å [GeSe₄ tetrahedron, angles 98 to 116°]. Se1 and Se3 have 1 Ge at 2.31 Å, 1 Cd at 2.61 to 2.63 Å (Ge–Se–Cd 95 to 105°) and 2 Na at 2.95 to 3.32 Å. Se2 and Se6 have 2 Ge at 2.38 to 2.41 Å (104 to 107° apart) and 2 Na at 2.95 to 3.34 Å. Se4 has 1 Ge at 2.29 Å, 1 Cd at 2.63 Å (Ge–Se–Cd 100°) and 1 Na at 3.02 Å. Se5 has 1 Ge at 2.32 Å, 1 Cd at 2.63 Å and 2 Na at 2.90 and 2.93 Å. The shortest Cd–Ge distance is 3.66 Å, Ge–Ge 3.77 Å and Na–Ge 3.88 Å.", "Formation energy: −0.692 eV per atom, from bcc Na (space group Im-3m), hcp Cd (space group P6_3/mmc), Ge (space group Fd-3m) and trigonal Se (space group P3_121).", "Magnetism: no moments.", "r²SCAN had relaxed the crystal to 27.97 Å³ per atom.", "Band gap (HSEsol): 2.44 eV, direct, at Γ. On this structure r²SCAN's gap is 2.02 eV, and direct."]}, "run_times": {"this_calculation": ["The learned potential PET-MAD, first guess at the structure, which DFT may not use (22 atoms): 14 s on 4 vCPUs (AMD EPYC).", "r²SCAN single point, 3 runs (22 atoms): from 19 s (75 k-points) to 51 s (18 k-points, spin-polarised) on 16 vCPUs, summing to 1.7 min.", "r²SCAN single point (22 atoms, 12 k-points): 14 s on 4 vCPUs (AMD EPYC).", "r²SCAN relaxation (22 atoms, 18 k-points, 6 steps): 18 s on 16 vCPUs (AMD EPYC).", "HSEsol relaxation (22 atoms, 12 k-points, 5 steps): 23 min on 16 vCPUs (AMD EPYC).", "r²SCAN single point with band energies (22 atoms, 18 k-points, bands at 45 k-points): 24 s on 16 vCPUs (AMD EPYC).", "r²SCAN single point with band energies (22 atoms, 18 k-points, bands at 5 k-points): 28 s on 4 vCPUs (AMD EPYC).", "HSEsol single point (22 atoms, 18 k-points): 1.9 min on 32 vCPUs (AMD EPYC).", "Together these used 7.8 vCPU-hours."]}}